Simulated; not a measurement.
{"formula": "LiAl3", "space_group": "Pm-3m", "property": "relaxed structure and ground state", "method": {"name": "LAK", "program": "VASP 6.6.1", "in_general": "The crystal is relaxed with density functional theory in VASP, a plane-wave PAW code, using LAK, a meta-GGA functional, with spin. DFT starts from a learned potential's guess (PET-MAD or PET-OMat) where that lies near the starting structure, and from the starting structure too where the guess goes far. A few collinear magnetic orders are tried wherever a moment survives, and the relaxation keeps the starting symmetry unless such an order lowers it. All this is at 0 K, for perfectly ordered crystals, without zero-point energy, spin–orbit coupling, a Hubbard U or long-range dispersion forces. VASP gives the energies, forces and stresses, and our own optimiser moves the atoms and the cell, with the stress corrected for the finite cutoff."}, "values": {"volume_Å3_per_atom": 15.82, "density_g_per_cm3": 2.31, "formation_energy_eV_per_atom": -0.084, "band_gap_eV": 0.0, "magnetic_order": "none"}, "structure": {"cell": {"a": 3.985}, "sites": [["Li", "1a", 0, 0, 0], ["Al", "3c", 0, 0.5, 0.5]], "relaxed_in": "LAK", "starting_structure": "a calculated one from the Materials Project", "before_relaxation": {"space_group": "Pm-3m", "cell": {"a": 3.996}, "sites": [["Li", "1a", 0, 0, 0], ["Al", "3c", 0, 0.5, 0.5]]}}, "notes_on_the_results": {"notes": ["Relaxed LiAl₃: space group Pm-3m, 4 atoms in the primitive cell, 15.82 Å³ per atom, 2.31 g/cm³", "Neighbours: Li has 12 Al at 2.82 Å [cuboctahedron]. Al has 4 Li at 2.82 Å and 8 Al at 2.82 Å [cuboctahedron]. The shortest Li–Li distance is 3.98 Å.", "Formation energy: −0.084 eV per atom, from bcc Li (space group Im-3m) and fcc Al (space group Fm-3m).", "Magnetism: no moments survive from a start with parallel spins. The first, coarse run had moments, which died in the relaxation.", "Band gap (LAK): none, so it is a metal. The density of states at the Fermi level, averaged over about 0.1 eV, is 0.29 per eV per atom."]}, "run_times": {"this_calculation": ["VASP, LAK single point (4 atoms, 5×5×5 k-mesh, spin-polarised, light settings): 26 s on 4 vCPUs (AMD EPYC).", "The learned potential PET-OMat, finite-difference Hessian to precondition DFT's relaxation, 3 runs (4 atoms): 9 to 11 s each on 4 vCPUs (AMD EPYC), summing to 31 s.", "VASP, LAK relaxation, 3 runs (4 atoms, 3 steps): from 79 s to 88 s (both of those: 500 k-points, spin-polarised) on 4 vCPUs (AMD EPYC), summing to 4.2 min.", "VASP, LAK single point with band energies (4 atoms, 686 k-points, bands at 100 k-points): 53 s on 4 vCPUs (AMD EPYC).", "Together these used 24 vCPU-minutes."]}}